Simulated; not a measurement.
{"formula": "NiV2O4(SeO3)2", "space_group": "P-1", "property": "refractive index and optical absorption", "method": {"name": "r²SCAN+U by independent particles, moved to HSE06's gap, without excitons, local fields, phonons or spin–orbit coupling", "program": "dft", "known_error": "We have no test on magnets, and in our tests on 54 other crystals with direct gaps over 1.2 eV, it missed the refractive index measured below the gap by 3% on average."}, "notes": ["In a magnet one shift for all transitions is crude, and those within an ion's own shell, which colour many such crystals, are missing.", "The onsets share the error of HSE06's gap. In our tests on 44 magnetic insulators of 3d metals, HSE06 missed the measured gap, mostly an edge of absorption, by 0.7 eV on average, and was usually too wide.", "The remaining notes are on the crystal's structure and ground state.", "In our tests on oxides of divalent Mn or Ni, the gap in r²SCAN with a U was mostly too narrow, by up to 1.8 eV.", "r²SCAN+U can choose the wrong magnetic order, or give one to a crystal that really has none."], "values": {"refractive_index_at_long_wavelengths": 2.25, "electronic_permittivity": 5.06, "refractive_index_at_589_nm": 2.37, "refractive_index_at_589_nm_by_polarisation": {"at 45° from a": 2.18, "at 21° from c": 2.43, "at 32° from b": 2.48}, "birefringence_at_long_wavelengths": 0.237, "birefringence_at_589_nm": 0.304, "abbe_number": 13, "onset_of_direct_absorption_at_1_per_μm_eV": 3.44, "onset_above_band_gap_eV": 0.22, "onset_of_direct_absorption_at_10_per_μm_eV": 3.51, "direct_absorption_at_589_nm_per_μm": 0, "efficiency_of_an_ideal_solar_cell_0.5_μm_thick_by_direct_absorption_percent": 1.4}, "structure": {"cell": {"a": 4.874, "b": 6.298, "c": 6.561, "alpha": 80.39, "beta": 68.73, "gamma": 73.39}, "sites": [["Ni", "1a", 0, 0, 0], ["V", "2i", 0.2878, 0.1129, 0.3653], ["Se", "2i", 0.4057, 0.6208, 0.2468], ["O", "2i", 0.169, 0.8191, 0.4408], ["O", "2i", 0.2208, 0.1429, 0.135], ["O", "2i", 0.2177, 0.6774, 0.0697], ["O", "2i", 0.2942, 0.3933, 0.4084], ["O", "2i", 0.3357, 0.0163, 0.702]], "relaxed_in": "r²SCAN+U (U = 2.4 eV on Ni and 1 eV on V)", "starting_structure": "a calculated one from the Open Quantum Materials Database"}, "ground_state": {"method": "r²SCAN+U", "program": "dft", "energy_above_hull_meV_per_atom": 0, "magnetic_order": "antiferromagnetic"}, "notes_on_the_results": {"notes": ["Every transition is moved up by 0.96 eV, which makes the least direct gap 3.42 eV, as in HSE06. The band gap in HSE06 is 3.22 eV, and without phonons nothing is absorbed between the two.", "The transition across r²SCAN+U's least direct gap is weak: its Kane energy 2|p|²/m is 0.03 eV, as a mean over polarisations. The first transition at that point whose mean Kane energy is 1 eV or more lies 2.95 eV higher. But absorption is strong just above that gap, so the transition across the least direct gap doesn't describe the edge.", "Some polarisation reaches 1 per μm at 3.42 eV, and at 3.56 eV all of them do, a spread of 0.14 eV. The first polarisation lies at 19° from b and the last at 30° from c, 86° apart.", "Up to 10 eV, the mean ε₂, smoothed by 0.1 eV, has peaks of 4.6 at 5.0 eV and 5.9 at 7.6 eV."]}, "run_times": {"this_property": ["HSE06 single point with band energies (30 atoms, 24 k-points, bands at 5 k-points, spin-polarised): 1.8 min on 16 vCPUs (AMD EPYC).", "r²SCAN+U single point with independent-particle optics, 2 runs (30 atoms, 120 k-points, spin-polarised): 1.9 min (1 k-point for the optics, 71 empty bands) and 65 min (112 empty bands, k·p interpolation between the k-points) on 16 vCPUs (AMD EPYC).", "Together these used 18 vCPU-hours."]}}